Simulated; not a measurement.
{"formula": "Cs2PbCuF6", "space_group": "I4/mmm", "property": "Bader charges", "method": {"name": "r²SCAN+U (U = 3 eV on Cu), with Bader's analysis of the density", "program": "our DFT code", "known_error": "In our tests on over 100 crystals, our DFT code's and VASP's mean charges of an element differed by 0.01 e in the median, and by about 0.3 e at most, in perchlorates, where our DFT code's match a calculation with all the electrons."}, "notes": ["A Bader charge is not an oxidation state: in a salt it's usually smaller, and in an alloy it also counts how the atoms share the space.", "Our own script averages the atoms' charges, and gives any maximum of the density on a bond between two like atoms of a non-metal or metalloid to those atoms.", "The values leave out spin–orbit coupling.", "The remaining notes are on the crystal's structure and ground state.", "In our tests on five chlorides and bromides, the gap in r²SCAN with a U was up to 1.5 eV too narrow. We have tested no fluoride, whose gap may be several eV too narrow.", "r²SCAN+U can choose the wrong magnetic order, or give one to a crystal that really has none.", "Where Cu is beyond divalent, the gap and the moments can be false: r²SCAN with a U gave both to LaCuO₃, whose films are paramagnetic metals (Wang et al., arXiv:2504.07369, 2025).", "With a U, an order of the d orbitals can distort a crystal far more than it really does."], "values": {"mean_charges_e": {"Cs": 0.91, "Pb": 1.58, "Cu": 1.43, "F": -0.81}, "mean_basin_volumes_Å3": {"Cs": 32.2, "Pb": 20.3, "Cu": 9.2, "F": 14.8}}, "structure": {"cell": {"a": 6.221, "c": 9.452}, "sites": [["Cs", "4d", 0, 0.5, 0.25], ["Pb", "2a", 0, 0, 0], ["Cu", "2b", 0, 0, 0.5], ["F", "4e", 0, 0, 0.2539], ["F", "8h", 0.2792, 0.2792, 0]], "relaxed_in": "r²SCAN+U (U = 3 eV on Cu)", "starting_structure": "a calculated one from the Open Quantum Materials Database"}, "ground_state": {"method": "r²SCAN+U", "program": "our DFT code", "energy_above_hull_meV_per_atom": 19, "magnetic_order": "antiferromagnetic"}, "notes_on_the_results": {"notes": ["The remaining notes are on the crystal's structure and ground state.", "The crystal's relaxation began in space group Fm-3m with 10 atoms in the primitive cell, and didn't keep that symmetry."]}, "run_times": {"this_property": ["Our DFT code, r²SCAN+U single point with Bader charges (20 atoms, 108 k-points, spin-polarised): 39 s on 16 vCPUs (Intel Xeon)."]}}